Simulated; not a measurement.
{"formula": "Tb2BiO2", "space_group": "I4/mmm", "property": "orbital make-up of the electronic states", "method": {"name": "r²SCAN, with Löwdin's projections of the states", "program": "our DFT code", "known_error": "In our tests on 61 crystals, our DFT code and VASP agreed within 0.05 eV on a centre and 1 point on a share nine times in ten, but another choice of orbitals often changes a share by 10 to 60% of itself, and typically moves a centre by 0.1 eV, or by 0.3 for an early metal's d and 0.7 for a metal's p."}, "notes": ["Our DFT code projects the states on free atoms' orbitals, made orthogonal by Löwdin's method, and our own script averages over energy, so counts and shares are approximate.", "A shell's centre is the mean energy of the middle 80% of its filled states, over all its element's atoms, and its marks are the means around their 10% and 90% points. Its count includes its share of the bonds, so a formally empty shell has one too.", "What a shell has below the lowest energy that is counted, as in the 2s bands of N, O and F, is left out, so its count can be short.", "Energies are from the Fermi level, and states are counted down to −12 eV, or −17 for Bi 6s. A shell may have gaps between its marks, so its centre is a mean and needn't be a level. Weight in a distant band can pull a mark far out, and the centre too.", "Densities of states are of both spins, and are converged to about 5%, except beside narrow peaks and in dips. Those at the Fermi level are averaged over about 0.1 eV, so beside a steep edge they take in its tail.", "The rest of the states lies in shells that aren't named, such as most elements' outer s, or in no orbital, as between the atoms. Most metals' empty p shells aren't projected on, so their neighbours' counts and shares take in part of that weight.", "The d shell of Tb is wide enough to take in part of the neighbours' states, so its weight in the filled states and at the Fermi level can be too high.", "These states are calculated without spin–orbit coupling, which would split Bi 6p.", "The remaining notes are on the crystal's structure and ground state.", "Tb is calculated as trivalent, with its 4f electrons held in the core, so their moment and levels are left out. Its PAW file is pslibrary's, regenerated with an added f projector that was set by agreement with VASP.", "The ground state's values with spin–orbit coupling are our DFT code's without it, plus the changes that VASP finds in r²SCAN, since our DFT code can't add it with our PAW files that hold 4f electrons in the core."], "structure": {"cell": {"a": 3.879, "c": 13.531}, "sites": [["Tb", "4e", 0, 0, 0.3324], ["Bi", "2a", 0, 0, 0], ["O", "4d", 0, 0.5, 0.25]], "relaxed_in": "r²SCAN", "starting_structure": "a calculated one from the Materials Project"}, "values": {"filled_shells": {"Tb 5d": {"electrons_per_atom": 1.4, "centre_eV": -4.54, "lower_mark_eV": -6.9, "upper_mark_eV": -1.5}, "Bi 6s": {"electrons_per_atom": 1.8, "centre_eV": -10.64, "lower_mark_eV": -11.2, "upper_mark_eV": -8.7}, "Bi 6p": {"electrons_per_atom": 3.7, "centre_eV": -2.0, "lower_mark_eV": -3.6, "upper_mark_eV": -0.8}, "O 2p": {"electrons_per_atom": 4.8, "centre_eV": -4.82, "lower_mark_eV": -5.8, "upper_mark_eV": -3.5}}, "states_at_the_fermi_level_per_eV_per_atom": 0.12, "mean_states_per_eV_per_atom_in_ranges_from_the_fermi_level": {"−1.5 to 0 eV": 0.19, "−0.3 to 0 eV": 0.12, "0 to 0.3 eV": 0.12, "0 to 1.5 eV": 0.14}, "shares_at_the_fermi_level_percent": {"Bi 6p": 71, "Tb 5d": 18, "O 2p": 4, "Bi 6s": 2, "the rest": 5}, "states_at_the_fermi_level_per_eV_per_atom_of_its_element": {"Tb 5d": 0.053, "Bi 6s": 0.014, "Bi 6p": 0.42, "O 2p": 0.011}}, "ground_state": {"method": "r²SCAN", "program": "our DFT code", "energy_above_hull_meV_per_atom": 0, "magnetic_order_without_4f_moments": "none"}, "notes_on_the_results": {"notes": ["Within 1.5 eV of the Fermi level the density of states, per eV and atom and averaged over about 0.1 eV, is highest (0.64) at the lower end of that range. Within 1.5 eV of the Fermi level it is lowest (0.12) at −0.45 eV."]}, "run_times": {"this_property": ["Our DFT code, r²SCAN single point with density of states (5 atoms, 10×10×10 k-mesh, 18×18×18 k-mesh for the density of states): 12 s on 16 vCPUs (AMD EPYC)."]}}